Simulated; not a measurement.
{"material": "Au₂Bi on SiGe(001)", "family": "metallic compounds on silicon and germanium", "design": {"semiconductor": "SiGe", "face": "(001)", "contact": "Au2Bi"}, "name": "Au₂Bi on SiGe(001)", "semiconductor": "SiGe", "semiconductor_face": "(001)", "contact": "Au2Bi", "contact_structure": "relaxed from COD 9013900", "contact_space_group": "Fd-3m", "spin": "none, so any magnetic order is left out", "terminating_element": null, "segregated_element": null, "method": "Periodic cells of alternating semiconductor and contact, each with two interfaces and its own orientation of the contact, which takes the strain. The learned potential PET-MAD chose each cell's endings and arrangement. Our DFT code then relaxed all but the semiconductor's middle in r²SCAN (PAW, 480 eV). That build's own runs of the bulk crystals set its energies and levels against tables of the crystals' lattices, energies of formation and HSE06 band edges. Those tables and the comparison with measurements were made beforehand, with older builds of our DFT code. The potential searched cells 2 and 3 twice, on slabs with 6 and with 12 Å of the contact, and the first structure was kept unless the second was over 0.02 J/m² lower by that potential. A barrier joins r²SCAN's Fermi level to the bulk's HSE06 band edges through the electrostatic potential in that middle, with spin–orbit coupling in the valence edge. It and the interface energy are means of the cell's two interfaces. The interface energy is against the bulk semiconductor and the strained contact, whose strain energy is the learned potential's, at the chemical potentials given, which are in the middle of any range that is left free, and against the pure element for any added atoms. That with no reservoir has each cell at the potentials that favour it least, of those that the two crystals allow. A relaxation has settled once its forces are under 0.12 eV/Å and the next step promises under 0.03 eV, or once they are under 0.35 eV/Å and two steps have gained under 0.03 eV.", "check_against_measurements": {"summary": "This method failed its comparison with measurements on such contacts. Against published barriers of 12 compound contacts on Si and Ge, half of them sputtered nitrides and most with one reading, it was 0.30 eV off (root mean square). The difference between two contacts was 0.36 eV off, which is worse than the 0.26 eV of predicting none, and had the right sign in only 7 of 18 pairs that differ by 0.2 eV or more. Three of the nitrides, including the worst miss, had an amorphous layer at the interface, which the calculation lacks, but it fails without them too. SiGe and interface energies are unchecked. So these values are this method's, and aren't known to be a real contact's.", "properties": {}}, "notes": ["every interface is clean and at 0 K; the search lets the outer 3 to 4 Å of each crystal mix, which for a reactive metal can take up most or all of the contact, as that may be only 11 Å thick", "the search is short and can miss the lowest arrangement, and the barriers have no image lowering or band bending", "the k-mesh is shifted to leave out the zone's centre, so states at a band's very edge aren't sampled; a negative barrier means that the Fermi level lies in the band, and its size is rough", "VASP supplied the band edges' small steps from the k-mesh to the true extrema, and the spin–orbit shift", "SiGe is an ordered crystal, which stands for the alloy with equal parts"], "electron_barrier_eV": 0.8, "hole_barrier_eV": 0.23, "hse06_band_gap_eV": 1.03, "interface_energy_J_per_m2": 0.35, "interface_energy_with_no_reservoir_J_per_m2": 0.36, "values_are": "means over the cells", "cells_without_a_result": 0, "barrier_standard_error_eV": 0.08, "barrier_standard_error_is": "from the 0.14 eV by which such a contact's cells usually scatter", "chemical_potentials_against_the_elements_eV": {"Si": 0.01, "Ge": 0.01, "Au": 0.02, "Bi": 0.02}, "cells": [{"contact_face": "(110)", "contact_strains_percent": [3.6, -2.3], "area_angstrom2": 92.2, "formula": "Au37Bi17Ge54Si54", "electron_barrier_eV": 0.79, "hole_barrier_eV": 0.24, "interface_energy_J_per_m2": 0.42, "k_mesh": [4, 2, 1], "largest_force_eV_per_angstrom": 0.089, "relaxation_settled": true, "thickest_mixed_layer_angstrom": 0.0, "contact_atoms": 54, "contact_atoms_over_3.6_angstrom_from_the_semiconductors": 36, "structure_from_the_learned_potential": {"lattice_angstrom": [[7.841, 0.0, 0.0], [0.0, 11.762, 0.0], [-0.084, -2.646, 38.421]], "species": ["Au", "Au", "Au", "Bi", "Au", "Au", "Au", "Bi", "Bi", "Bi", "Au", "Au", "Au", "Au", "Au", "Au", "Au", "Si", "Si", "Si", "Si", "Si", "Si", "Ge", "Ge", "Ge", "Ge", "Ge", "Ge", "Si", "Si", "Si", "Si", "Si", "Si", "Ge", "Ge", "Ge", "Ge", "Ge", "Ge", "Si", "Si", "Si", "Si", "Si", "Si", "Ge", "Ge", "Ge", "Ge", "Ge", "Ge", "Si", "Si", "Si", "Si", "Si", "Si", "Ge", "Ge", "Ge", "Ge", "Ge", "Ge", "Si", "Si", "Si", "Si", "Si", "Si", "Ge", "Ge", "Ge", "Ge", "Ge", "Ge", "Si", "Si", "Si", "Si", "Si", "Si", "Ge", "Ge", "Ge", "Ge", "Ge", "Ge", "Si", "Si", "Si", "Si", "Si", "Si", "Ge", "Ge", "Ge", "Ge", "Ge", "Ge", "Si", "Si", "Si", "Si", "Si", "Si", "Ge", "Ge", "Ge", "Ge", "Ge", "Ge", "Si", "Si", "Si", "Si", "Si", "Si", "Ge", "Ge", "Ge", "Ge", "Ge", "Ge", "Au", "Au", "Bi", "Au", "Au", "Bi", "Bi", "Au", "Bi", "Bi", "Au", "Au", "Au", "Au", "Au", "Au", "Au", "Au", "Au", "Au", "Au", "Bi", "Bi", "Bi", "Bi", "Au", "Au", "Au", "Au", "Au", "Au", "Au", "Au", "Bi", "Bi", "Bi", "Bi"], "cartesian_positions_angstrom": [[6.11, 9.29, -16.535], [2.067, 11.778, -16.174], [5.953, 3.181, -16.334], [2.66, 6.161, -15.333], [0.024, 7.58, -15.09], [0.171, 4.677, -15.087], [5.466, 6.0, -15.307], [7.894, 1.669, -14.715], [3.882, 9.823, -14.816], [3.915, 1.836, -14.669], [7.769, 10.346, -14.595], [5.899, 4.072, -13.274], [2.044, 3.615, -13.228], [5.843, 7.882, -13.216], [5.795, 11.831, -13.202], [1.982, 8.209, -13.18], [1.957, 11.501, -13.105], [0.041, 3.944, -11.911], [3.978, 3.907, -11.851], [3.924, 7.913, -11.804], [-0.006, 7.861, -11.871], [7.773, 11.686, -11.816], [3.897, 11.769, -11.729], [3.906, 5.894, -10.469], [7.84, 1.963, -10.485], [0.013, 5.887, -10.478], [3.938, 1.993, -10.384], [3.935, 9.811, -10.341], [7.814, 9.763, -10.385], [1.956, 5.89, -9.055], [5.884, 5.885, -9.076], [1.942, 1.975, -9.049], [5.913, 1.966, -9.031], [1.944, 9.806, -9.009], [5.887, 9.8, -8.972], [1.954, 3.93, -7.647], [5.887, 3.934, -7.65], [1.958, 7.837, -7.634], [1.955, 0.017, -7.637], [5.883, 7.818, -7.628], [5.893, 0.015, -7.616], [3.918, 0.005, -6.245], [3.92, 3.924, -6.255], [3.919, 7.836, -6.244], [0.006, 0.005, -6.234], [-0.002, 3.927, -6.247], [0.0, 7.836, -6.241], [3.921, 1.96, -4.852], [3.921, 5.881, -4.852], [3.921, 9.802, -4.852], [0.0, 1.96, -4.852], [0.0, 5.881, -4.852], [0.0, 9.802, -4.852], [5.881, 9.802, -3.465], [5.881, 1.96, -3.465], [5.881, 5.881, -3.465], [1.96, 9.802, -3.465], [1.96, 1.96, -3.465], [1.96, 5.881, -3.465], [5.881, 0.0, -2.079], [5.881, 3.921, -2.079], [5.881, 7.841, -2.079], [1.96, 0.0, -2.079], [1.96, 3.921, -2.079], [1.96, 7.841, -2.079], [0.0, 7.841, -0.693], [0.0, 0.0, -0.693], [0.0, 3.921, -0.693], [3.921, 7.841, -0.693], [3.921, 0.0, -0.693], [3.921, 3.921, -0.693], [0.0, 9.802, 0.693], [0.0, 1.96, 0.693], [0.0, 5.881, 0.693], [3.921, 9.802, 0.693], [3.921, 1.96, 0.693], [3.921, 5.881, 0.693], [1.96, 5.881, 2.079], [1.96, 9.802, 2.079], [1.96, 1.96, 2.079], [5.881, 5.881, 2.079], [5.881, 9.802, 2.079], [5.881, 1.96, 2.079], [1.96, 7.841, 3.465], [1.96, 0.0, 3.465], [1.96, 3.921, 3.465], [5.881, 7.841, 3.465], [5.881, 0.0, 3.465], [5.881, 3.921, 3.465], [3.921, 3.921, 4.852], [3.921, 7.841, 4.852], [3.921, 0.0, 4.852], [7.841, 3.921, 4.852], [7.841, 7.841, 4.852], [7.841, 0.0, 4.852], [3.914, 5.88, 6.243], [3.926, 9.8, 6.241], [3.92, 1.96, 6.239], [7.843, 5.875, 6.249], [7.84, 9.805, 6.246], [7.843, 1.96, 6.245], [1.966, 9.791, 7.631], [1.964, 1.99, 7.638], [5.879, 9.823, 7.644], [5.873, 5.885, 7.634], [1.961, 5.848, 7.653], [5.877, 1.926, 7.632], [2.016, 0.016, 8.982], [5.883, 7.861, 9.017], [5.832, 3.895, 8.981], [1.952, 7.814, 9.019], [1.946, 3.914, 9.105], [5.896, 11.756, 9.084], [3.916, 7.842, 10.4], [0.095, 0.005, 10.39], [3.906, 0.033, 10.472], [7.837, 7.832, 10.428], [7.737, 3.901, 10.413], [3.951, 3.877, 10.482], [3.872, 9.789, 11.784], [3.991, 5.894, 11.78], [0.288, 9.811, 11.76], [7.526, 5.864, 11.778], [-0.013, 1.939, 11.797], [3.945, 1.947, 11.972], [1.854, 2.429, 13.359], [6.002, 1.369, 13.396], [6.01, 10.079, 13.55], [5.739, 6.127, 13.536], [2.085, 9.573, 13.504], [1.833, 5.5, 13.526], [7.978, 7.834, 14.912], [3.85, 7.812, 14.998], [6.8, 3.626, 15.18], [0.923, 0.328, 15.206], [3.912, 1.954, 15.119], [3.862, 10.842, 15.362], [3.942, 4.852, 15.466], [1.768, 3.277, 16.248], [6.039, 0.652, 16.331], [1.961, 9.228, 16.611], [5.946, 6.512, 16.405], [7.536, 10.565, 17.834], [7.784, 4.749, 17.779], [7.911, 7.665, 18.127], [8.13, 1.678, 18.01], [3.038, 0.294, 17.909], [2.707, 6.174, 17.902], [4.824, 3.286, 17.915], [4.97, 9.035, 17.727], [1.771, 9.514, 19.435], [1.977, 3.551, 19.344], [5.851, 0.592, 19.246], [5.696, 6.072, 19.154], [3.906, 2.113, 20.788], [4.015, 8.027, 20.384], [3.836, 10.898, 20.742], [3.715, 5.113, 20.937], [6.927, 3.552, 20.604], [6.759, 9.52, 20.718], [1.063, 6.6, 20.958], [1.162, 0.801, 20.77]]}, "structure_relaxed_in_r2scan": {"lattice_angstrom": [[7.841, 0.0, 0.0], [0.0, 11.762, 0.0], [-0.079, -2.772, 38.523]], "species": ["Au", "Au", "Au", "Bi", "Au", "Au", "Au", "Bi", "Bi", "Bi", "Au", "Au", "Au", "Au", "Au", "Au", "Au", "Si", "Si", "Si", "Si", "Si", "Si", "Ge", "Ge", "Ge", "Ge", "Ge", "Ge", "Si", "Si", "Si", "Si", "Si", "Si", "Ge", "Ge", "Ge", "Ge", "Ge", "Ge", "Si", "Si", "Si", "Si", "Si", "Si", "Ge", "Ge", "Ge", "Ge", "Ge", "Ge", "Si", "Si", "Si", "Si", "Si", "Si", "Ge", "Ge", "Ge", "Ge", "Ge", "Ge", "Si", "Si", "Si", "Si", "Si", "Si", "Ge", "Ge", "Ge", "Ge", "Ge", "Ge", "Si", "Si", "Si", "Si", "Si", "Si", "Ge", "Ge", "Ge", "Ge", "Ge", "Ge", "Si", "Si", "Si", "Si", "Si", "Si", "Ge", "Ge", "Ge", "Ge", "Ge", "Ge", "Si", "Si", "Si", "Si", "Si", "Si", "Ge", "Ge", "Ge", "Ge", "Ge", "Ge", "Si", "Si", "Si", "Si", "Si", "Si", "Ge", "Ge", "Ge", "Ge", "Ge", "Ge", "Au", "Au", "Bi", "Au", "Au", "Bi", "Bi", "Au", "Bi", "Bi", "Au", "Au", "Au", "Au", "Au", "Au", "Au", "Au", "Au", "Au", "Au", "Bi", "Bi", "Bi", "Bi", "Au", "Au", "Au", "Au", "Au", "Au", "Au", "Au", "Bi", "Bi", "Bi", "Bi"], "cartesian_positions_angstrom": [[6.16, 9.409, -16.563], [2.152, 11.777, -16.199], [5.882, 3.3, -16.253], [2.711, 6.216, -15.412], [0.001, 7.624, -15.113], [0.193, 4.784, -15.124], [5.501, 6.032, -15.305], [7.98, 1.766, -14.813], [3.823, 9.55, -14.99], [3.912, 1.794, -14.718], [7.756, 10.363, -14.554], [5.914, 4.114, -13.279], [2.013, 3.574, -13.182], [5.86, 7.949, -13.183], [5.814, 11.833, -13.171], [1.92, 8.092, -13.112], [1.992, 11.486, -13.144], [0.013, 3.915, -11.862], [3.985, 3.915, -11.854], [3.924, 7.892, -11.788], [-0.04, 7.835, -11.763], [7.808, 11.647, -11.815], [3.91, 11.77, -11.722], [3.917, 5.882, -10.457], [7.833, 1.93, -10.482], [-0.002, 5.85, -10.427], [3.937, 1.998, -10.396], [3.928, 9.802, -10.35], [7.82, 9.761, -10.352], [1.966, 5.876, -9.045], [5.872, 5.87, -9.045], [1.948, 1.964, -9.051], [5.9, 1.944, -9.027], [1.956, 9.802, -8.992], [5.874, 9.799, -8.963], [1.953, 3.918, -7.647], [5.883, 3.915, -7.646], [1.96, 7.827, -7.632], [1.958, 0.015, -7.635], [5.877, 7.815, -7.625], [5.885, 0.008, -7.609], [3.916, 0.006, -6.238], [3.919, 3.917, -6.253], [3.918, 7.835, -6.239], [0.006, 0.004, -6.234], [-0.001, 3.924, -6.248], [-0.0, 7.835, -6.241], [3.921, 1.96, -4.852], [3.921, 5.881, -4.852], [3.921, 9.802, -4.852], [0.0, 1.96, -4.852], [0.0, 5.881, -4.852], [0.0, 9.802, -4.852], [5.881, 9.802, -3.465], [5.881, 1.96, -3.465], [5.881, 5.881, -3.465], [1.96, 9.802, -3.465], [1.96, 1.96, -3.465], [1.96, 5.881, -3.465], [5.881, 0.0, -2.079], [5.881, 3.921, -2.079], [5.881, 7.841, -2.079], [1.96, 0.0, -2.079], [1.96, 3.921, -2.079], [1.96, 7.841, -2.079], [0.0, 7.841, -0.693], [0.0, 0.0, -0.693], [0.0, 3.921, -0.693], [3.921, 7.841, -0.693], [3.921, 0.0, -0.693], [3.921, 3.921, -0.693], [0.0, 9.802, 0.693], [0.0, 1.96, 0.693], [0.0, 5.881, 0.693], [3.921, 9.802, 0.693], [3.921, 1.96, 0.693], [3.921, 5.881, 0.693], [1.96, 5.881, 2.079], [1.96, 9.802, 2.079], [1.96, 1.96, 2.079], [5.881, 5.881, 2.079], [5.881, 9.802, 2.079], [5.881, 1.96, 2.079], [1.96, 7.841, 3.465], [1.96, 0.0, 3.465], [1.96, 3.921, 3.465], [5.881, 7.841, 3.465], [5.881, 0.0, 3.465], [5.881, 3.921, 3.465], [3.921, 3.921, 4.852], [3.921, 7.841, 4.852], [3.921, 0.0, 4.852], [7.841, 3.921, 4.852], [7.841, 7.841, 4.852], [7.841, 0.0, 4.852], [3.917, 5.88, 6.244], [3.919, 9.799, 6.239], [3.921, 1.963, 6.24], [7.844, 5.877, 6.243], [7.842, 9.803, 6.237], [7.843, 1.963, 6.242], [1.959, 9.787, 7.627], [1.962, 2.002, 7.633], [5.883, 9.812, 7.622], [5.882, 5.886, 7.626], [1.959, 5.86, 7.644], [5.882, 1.926, 7.628], [1.998, 0.02, 8.955], [5.889, 7.862, 9.003], [5.848, 3.9, 8.969], [1.943, 7.815, 9.023], [1.93, 3.935, 9.1], [5.914, 11.739, 9.056], [3.926, 7.846, 10.386], [0.101, 0.0, 10.384], [3.905, 0.013, 10.399], [7.825, 7.84, 10.437], [7.728, 3.91, 10.429], [3.958, 3.902, 10.442], [3.905, 9.806, 11.759], [3.98, 5.902, 11.78], [0.311, 9.814, 11.771], [7.49, 5.878, 11.805], [0.002, 1.934, 11.803], [3.954, 1.933, 11.846], [1.95, 2.267, 13.29], [5.929, 1.441, 13.338], [6.009, 10.142, 13.55], [5.71, 6.18, 13.56], [2.123, 9.421, 13.442], [1.843, 5.492, 13.556], [7.996, 7.858, 14.912], [3.835, 7.855, 15.024], [6.763, 3.638, 15.15], [0.813, 0.345, 15.343], [3.913, 1.944, 15.172], [3.827, 10.852, 15.32], [3.912, 4.831, 15.515], [1.658, 3.273, 16.048], [5.99, 0.684, 16.426], [1.96, 9.281, 16.653], [5.903, 6.495, 16.416], [7.529, 10.601, 17.928], [7.764, 4.706, 17.762], [7.907, 7.654, 18.086], [8.226, 1.698, 18.052], [3.064, 0.219, 17.918], [2.643, 6.139, 17.965], [4.823, 3.353, 18.012], [5.067, 8.941, 17.786], [1.788, 9.49, 19.49], [2.02, 3.552, 19.36], [5.928, 0.745, 19.394], [5.726, 6.033, 19.224], [3.896, 2.077, 20.846], [4.08, 8.044, 20.414], [3.853, 10.896, 20.768], [3.657, 5.158, 20.989], [6.949, 3.481, 20.563], [6.698, 9.679, 20.714], [0.961, 6.722, 20.936], [1.164, 0.753, 20.843]]}}, {"contact_face": "(100)", "contact_strains_percent": [-2.3, -2.3], "area_angstrom2": 61.5, "formula": "Au29Bi14Ge40Si36", "electron_barrier_eV": 0.82, "hole_barrier_eV": 0.21, "interface_energy_J_per_m2": 0.45, "k_mesh": [4, 4, 1], "largest_force_eV_per_angstrom": 0.041, "relaxation_settled": true, "thickest_mixed_layer_angstrom": 0.0, "contact_atoms": 43, "contact_atoms_over_3.6_angstrom_from_the_semiconductors": 32, "structure_from_the_learned_potential": {"lattice_angstrom": [[7.841, 0.0, 0.0], [0.0, 7.841, 0.0], [1.582, 2.897, 42.682]], "species": ["Bi", "Bi", "Au", "Bi", "Bi", "Au", "Au", "Au", "Au", "Au", "Au", "Ge", "Ge", "Ge", "Ge", "Si", "Si", "Si", "Si", "Ge", "Ge", "Ge", "Ge", "Si", "Si", "Si", "Si", "Ge", "Ge", "Ge", "Ge", "Si", "Si", "Si", "Si", "Ge", "Ge", "Ge", "Ge", "Si", "Si", "Si", "Si", "Ge", "Ge", "Ge", "Ge", "Si", "Si", "Si", "Si", "Ge", "Ge", "Ge", "Ge", "Si", "Si", "Si", "Si", "Ge", "Ge", "Ge", "Ge", "Si", "Si", "Si", "Si", "Ge", "Ge", "Ge", "Ge", "Si", "Si", "Si", "Si", "Ge", "Ge", "Ge", "Ge", "Si", "Si", "Si", "Si", "Ge", "Ge", "Ge", "Ge", "Au", "Au", "Bi", "Bi", "Au", "Au", "Au", "Au", "Bi", "Bi", "Au", "Au", "Au", "Au", "Bi", "Bi", "Au", "Au", "Au", "Au", "Bi", "Bi", "Au", "Au", "Au", "Au", "Bi", "Bi", "Au", "Au", "Au", "Au"], "cartesian_positions_angstrom": [[7.226, 5.906, -17.979], [3.344, 1.981, -17.553], [5.843, 0.454, -16.971], [0.13, 2.938, -16.728], [3.614, 6.395, -16.577], [5.164, 3.95, -16.429], [0.847, -0.017, -16.392], [2.03, 1.936, -14.751], [6.195, 5.996, -14.784], [5.835, 1.971, -14.668], [1.438, 5.834, -14.624], [5.897, 4.009, -13.254], [1.936, 0.018, -13.2], [1.962, 3.886, -13.218], [5.924, 7.868, -13.174], [3.932, 7.815, -11.838], [0.011, 3.919, -11.822], [3.929, 3.966, -11.853], [0.01, 0.019, -11.766], [3.928, 1.974, -10.471], [0.008, 5.874, -10.411], [3.921, 5.886, -10.406], [7.835, 1.984, -10.393], [1.978, 1.979, -9.042], [5.886, 5.882, -9.022], [5.863, 1.962, -9.03], [1.962, 5.884, -9.018], [5.876, 3.92, -7.632], [1.965, 0.014, -7.643], [5.877, 7.845, -7.634], [1.968, 3.924, -7.63], [3.922, 3.922, -6.237], [3.918, 0.001, -6.242], [0.0, 3.919, -6.244], [0.002, 0.003, -6.247], [3.921, 5.881, -4.852], [3.921, 1.96, -4.852], [0.0, 5.881, -4.852], [0.0, 1.96, -4.852], [5.881, 1.96, -3.465], [5.881, 5.881, -3.465], [1.96, 1.96, -3.465], [1.96, 5.881, -3.465], [5.881, 3.921, -2.079], [5.881, 0.0, -2.079], [1.96, 3.921, -2.079], [1.96, 0.0, -2.079], [0.0, 0.0, -0.693], [0.0, 3.921, -0.693], [3.921, 0.0, -0.693], [3.921, 3.921, -0.693], [0.0, 1.96, 0.693], [0.0, 5.881, 0.693], [3.921, 1.96, 0.693], [3.921, 5.881, 0.693], [1.96, 5.881, 2.079], [1.96, 1.96, 2.079], [5.881, 5.881, 2.079], [5.881, 1.96, 2.079], [1.96, 0.0, 3.465], [1.96, 3.921, 3.465], [5.881, 0.0, 3.465], [5.881, 3.921, 3.465], [3.921, 3.921, 4.852], [3.921, 0.0, 4.852], [7.841, 3.921, 4.852], [7.841, 0.0, 4.852], [3.925, 5.879, 6.246], [3.916, 1.959, 6.245], [7.838, 5.88, 6.244], [7.847, 1.958, 6.245], [5.88, 1.972, 7.628], [1.958, 5.893, 7.629], [5.883, 5.867, 7.647], [1.96, 1.945, 7.65], [1.956, 3.931, 9.003], [5.879, 0.01, 9.002], [5.887, 3.903, 9.057], [1.965, 7.822, 9.061], [7.806, 7.811, 10.426], [3.887, 3.895, 10.421], [0.033, 3.896, 10.443], [3.956, 7.821, 10.442], [0.09, 1.917, 11.822], [4.015, 5.842, 11.815], [7.743, 5.859, 11.819], [3.828, 1.946, 11.814], [5.856, 5.632, 13.459], [1.948, 1.713, 13.453], [1.952, 6.352, 13.621], [5.869, 2.446, 13.629], [5.653, 0.078, 15.219], [1.732, 4.01, 15.211], [7.469, 5.83, 15.667], [3.601, 1.974, 15.659], [4.603, 4.968, 16.119], [0.723, 0.982, 16.034], [7.599, 3.44, 17.2], [5.544, 1.62, 17.668], [3.574, 7.446, 17.197], [1.561, 5.598, 17.679], [6.697, 6.765, 18.471], [2.684, 2.816, 18.413], [7.49, 2.05, 19.731], [5.604, 4.077, 19.11], [3.547, 5.922, 19.649], [1.683, 7.994, 19.301], [0.72, 4.778, 20.649], [4.648, 0.886, 20.488], [3.788, 3.65, 21.354], [1.673, 1.833, 21.7], [7.65, 7.654, 21.528], [5.661, 5.7, 21.511], [2.871, 6.686, 22.588], [6.586, 2.726, 22.75], [3.773, 1.829, 23.611], [1.997, 3.996, 23.618], [7.59, 5.595, 23.565], [5.591, 7.581, 23.692]]}, "structure_relaxed_in_r2scan": {"lattice_angstrom": [[7.841, 0.0, 0.0], [0.0, 7.841, 0.0], [1.499, 2.755, 43.105]], "species": ["Bi", "Bi", "Au", "Bi", "Bi", "Au", "Au", "Au", "Au", "Au", "Au", "Ge", "Ge", "Ge", "Ge", "Si", "Si", "Si", "Si", "Ge", "Ge", "Ge", "Ge", "Si", "Si", "Si", "Si", "Ge", "Ge", "Ge", "Ge", "Si", "Si", "Si", "Si", "Ge", "Ge", "Ge", "Ge", "Si", "Si", "Si", "Si", "Ge", "Ge", "Ge", "Ge", "Si", "Si", "Si", "Si", "Ge", "Ge", "Ge", "Ge", "Si", "Si", "Si", "Si", "Ge", "Ge", "Ge", "Ge", "Si", "Si", "Si", "Si", "Ge", "Ge", "Ge", "Ge", "Si", "Si", "Si", "Si", "Ge", "Ge", "Ge", "Ge", "Si", "Si", "Si", "Si", "Ge", "Ge", "Ge", "Ge", "Au", "Au", "Bi", "Bi", "Au", "Au", "Au", "Au", "Bi", "Bi", "Au", "Au", "Au", "Au", "Bi", "Bi", "Au", "Au", "Au", "Au", "Bi", "Bi", "Au", "Au", "Au", "Au", "Bi", "Bi", "Au", "Au", "Au", "Au"], "cartesian_positions_angstrom": [[7.331, 5.865, -18.113], [3.696, 1.914, -17.668], [5.861, 0.128, -16.643], [0.11, 2.661, -16.962], [3.522, 6.269, -16.819], [5.293, 3.962, -16.524], [0.934, -0.076, -16.498], [1.885, 1.925, -14.805], [6.031, 5.919, -14.715], [5.751, 2.013, -14.676], [1.578, 5.859, -14.618], [5.907, 3.975, -13.186], [1.952, 0.049, -13.201], [1.955, 3.86, -13.252], [5.921, 7.888, -13.197], [3.942, 7.82, -11.839], [0.033, 3.904, -11.811], [3.906, 3.938, -11.851], [0.011, 0.016, -11.791], [3.918, 1.964, -10.459], [0.009, 5.875, -10.429], [3.911, 5.876, -10.428], [7.834, 1.967, -10.396], [1.97, 1.967, -9.036], [5.881, 5.876, -9.044], [5.863, 1.955, -9.033], [1.959, 5.888, -9.027], [5.877, 3.92, -7.644], [1.963, 0.007, -7.639], [5.874, 7.834, -7.645], [1.966, 3.925, -7.639], [3.922, 3.922, -6.244], [3.921, -0.001, -6.244], [-0.001, 3.919, -6.25], [-0.003, 0.002, -6.25], [3.921, 5.881, -4.852], [3.921, 1.96, -4.852], [0.0, 5.881, -4.852], [0.0, 1.96, -4.852], [5.881, 1.96, -3.465], [5.881, 5.881, -3.465], [1.96, 1.96, -3.465], [1.96, 5.881, -3.465], [5.881, 3.921, -2.079], [5.881, 0.0, -2.079], [1.96, 3.921, -2.079], [1.96, 0.0, -2.079], [0.0, 0.0, -0.693], [0.0, 3.921, -0.693], [3.921, 0.0, -0.693], [3.921, 3.921, -0.693], [0.0, 1.96, 0.693], [0.0, 5.881, 0.693], [3.921, 1.96, 0.693], [3.921, 5.881, 0.693], [1.96, 5.881, 2.079], [1.96, 1.96, 2.079], [5.881, 5.881, 2.079], [5.881, 1.96, 2.079], [1.96, 0.0, 3.465], [1.96, 3.921, 3.465], [5.881, 0.0, 3.465], [5.881, 3.921, 3.465], [3.921, 3.921, 4.852], [3.921, 0.0, 4.852], [7.841, 3.921, 4.852], [7.841, 0.0, 4.852], [3.926, 5.88, 6.248], [3.906, 1.964, 6.248], [7.826, 5.884, 6.247], [7.842, 1.961, 6.246], [5.874, 1.974, 7.623], [1.953, 5.895, 7.618], [5.875, 5.879, 7.663], [1.949, 1.962, 7.656], [1.943, 3.952, 9.015], [5.87, 0.03, 9.019], [5.882, 3.904, 9.055], [1.955, 7.829, 9.041], [7.816, 7.819, 10.424], [3.886, 3.904, 10.418], [0.013, 3.918, 10.456], [3.923, 7.844, 10.436], [0.131, 1.929, 11.813], [4.043, 5.864, 11.793], [7.709, 5.884, 11.838], [3.781, 1.964, 11.82], [5.829, 5.794, 13.488], [1.935, 1.834, 13.501], [1.946, 6.368, 13.682], [5.848, 2.456, 13.668], [5.713, 0.126, 15.336], [1.77, 4.017, 15.314], [7.46, 5.76, 15.697], [3.589, 1.896, 15.737], [4.623, 5.079, 16.071], [0.701, 1.13, 16.069], [7.739, 3.506, 17.516], [5.559, 1.808, 17.756], [3.808, 7.461, 17.494], [1.583, 5.808, 17.627], [6.675, 6.529, 18.543], [2.693, 2.598, 18.528], [7.535, 1.754, 19.806], [5.845, 3.964, 19.601], [3.529, 5.544, 19.587], [1.897, 7.849, 19.606], [0.837, 4.803, 20.741], [4.753, 0.888, 20.67], [3.859, 3.586, 21.6], [1.702, 1.788, 21.807], [7.774, 7.478, 21.677], [5.441, 5.892, 21.639], [2.894, 6.383, 23.047], [6.839, 2.475, 23.066], [3.862, 1.585, 23.634], [1.993, 3.688, 23.852], [7.521, 5.297, 23.529], [5.794, 7.451, 23.934]]}}, {"contact_face": "(111)", "contact_strains_percent": [-2.3, -6.0], "area_angstrom2": 76.9, "formula": "Au46Bi18Ge45Si50", "electron_barrier_eV": 0.8, "hole_barrier_eV": 0.23, "interface_energy_J_per_m2": 0.19, "k_mesh": [6, 2, 1], "largest_force_eV_per_angstrom": 0.081, "relaxation_settled": true, "thickest_mixed_layer_angstrom": 0.0, "contact_atoms": 64, "contact_atoms_over_3.6_angstrom_from_the_semiconductors": 45, "structure_from_the_learned_potential": {"lattice_angstrom": [[3.921, 3.921, 0.0], [-11.762, 7.841, 0.0], [-4.005, 0.489, 44.843]], "species": ["Bi", "Bi", "Bi", "Au", "Au", "Bi", "Bi", "Au", "Au", "Bi", "Au", "Au", "Au", "Au", "Au", "Au", "Au", "Au", "Au", "Si", "Si", "Si", "Si", "Si", "Ge", "Ge", "Ge", "Ge", "Ge", "Si", "Si", "Si", "Si", "Si", "Ge", "Ge", "Ge", "Ge", "Ge", "Si", "Si", "Si", "Si", "Si", "Ge", "Ge", "Ge", "Ge", "Ge", "Si", "Si", "Si", "Si", "Si", "Ge", "Ge", "Ge", "Ge", "Ge", "Si", "Si", "Si", "Si", "Si", "Ge", "Ge", "Ge", "Ge", "Ge", "Si", "Si", "Si", "Si", "Si", "Ge", "Ge", "Ge", "Ge", "Ge", "Si", "Si", "Si", "Si", "Si", "Ge", "Ge", "Ge", "Ge", "Ge", "Si", "Si", "Si", "Si", "Si", "Ge", "Ge", "Ge", "Ge", "Ge", "Si", "Si", "Si", "Si", "Si", "Ge", "Ge", "Ge", "Ge", "Ge", "Si", "Si", "Si", "Si", "Si", "Au", "Au", "Au", "Au", "Au", "Au", "Au", "Au", "Au", "Bi", "Bi", "Bi", "Au", "Au", "Au", "Bi", "Bi", "Bi", "Au", "Au", "Au", "Au", "Au", "Au", "Au", "Au", "Au", "Bi", "Bi", "Bi", "Au", "Au", "Au", "Bi", "Bi", "Bi", "Au", "Au", "Au", "Au", "Au", "Au", "Au", "Au", "Au"], "cartesian_positions_angstrom": [[0.505, 3.062, -17.802], [-6.055, 8.666, -17.278], [-5.726, 4.434, -17.112], [-9.122, 8.005, -17.422], [-3.569, 2.338, -17.253], [-2.403, 4.975, -16.366], [-7.937, 11.412, -16.271], [-3.966, 7.887, -15.325], [-1.425, 2.086, -15.324], [-7.843, 6.824, -15.19], [1.427, 1.918, -15.229], [0.1, 4.631, -14.944], [-4.095, 5.498, -14.079], [-7.794, 9.718, -13.934], [-5.833, 7.743, -13.267], [-2.112, 7.713, -13.194], [2.076, 3.929, -13.208], [-1.965, 3.946, -13.187], [-9.809, 7.7, -13.207], [0.052, 3.944, -11.926], [-3.989, 3.98, -11.894], [-7.805, 7.914, -11.842], [-7.797, 11.712, -11.76], [-4.001, 7.788, -11.747], [-0.006, 5.901, -10.505], [0.03, 1.992, -10.472], [-7.836, 5.904, -10.455], [-3.942, 5.844, -10.365], [-7.83, 9.794, -10.333], [-1.958, 1.986, -9.092], [-1.94, 5.873, -9.048], [-5.848, 9.81, -9.005], [1.946, 1.97, -9.01], [-5.906, 5.877, -9.008], [1.961, 3.954, -7.657], [-1.95, 3.918, -7.649], [-1.965, 7.826, -7.637], [-9.805, 7.853, -7.618], [-5.872, 7.841, -7.625], [-0.01, 0.003, -6.242], [-3.917, 7.835, -6.235], [-7.837, 7.846, -6.239], [0.005, 3.923, -6.25], [-3.916, 3.92, -6.252], [-0.0, 1.96, -4.852], [-7.841, 5.881, -4.852], [-7.841, 9.802, -4.852], [-0.0, 5.881, -4.852], [-3.921, 5.881, -4.852], [-5.881, 9.802, -3.465], [-1.96, 5.881, -3.465], [-5.881, 5.881, -3.465], [1.96, 1.96, -3.465], [-1.96, 1.96, -3.465], [-9.802, 7.841, -2.079], [-5.881, 3.921, -2.079], [-5.881, 7.841, -2.079], [1.96, 3.921, -2.079], [-1.96, 3.921, -2.079], [-3.921, 7.841, -0.693], [0.0, 3.921, -0.693], [-3.921, 3.921, -0.693], [-7.841, 7.841, -0.693], [0.0, 0.0, -0.693], [-7.841, 5.881, 0.693], [-0.0, 5.881, 0.693], [-3.921, 5.881, 0.693], [-7.841, 9.802, 0.693], [-0.0, 1.96, 0.693], [-1.96, 5.881, 2.079], [1.96, 1.96, 2.079], [-1.96, 1.96, 2.079], [-5.881, 5.881, 2.079], [-5.881, 9.802, 2.079], [-5.881, 3.921, 3.465], [1.96, 3.921, 3.465], [-1.96, 3.921, 3.465], [-5.881, 7.841, 3.465], [-9.802, 7.841, 3.465], [0.0, 3.921, 4.852], [-7.841, 7.841, 4.852], [0.0, 0.0, 4.852], [-3.921, 3.921, 4.852], [-3.921, 7.841, 4.852], [0.002, 5.878, 6.248], [-7.836, 9.801, 6.247], [-0.011, 1.959, 6.243], [-3.921, 5.879, 6.246], [-7.836, 5.878, 6.24], [-9.81, 9.805, 7.622], [-1.962, 5.878, 7.637], [-5.882, 5.873, 7.638], [-5.869, 9.792, 7.635], [-1.965, 1.962, 7.65], [1.941, 3.908, 9.03], [-9.79, 7.844, 9.005], [-1.976, 3.927, 9.044], [-1.959, 7.833, 9.035], [-5.872, 7.829, 9.03], [-7.833, 11.721, 10.382], [-0.021, 3.935, 10.443], [-3.914, 7.81, 10.434], [-3.935, 3.934, 10.453], [-7.837, 7.858, 10.415], [-0.019, 1.908, 11.748], [-7.831, 5.88, 11.76], [-0.028, 5.904, 11.856], [-7.772, 9.805, 11.836], [-3.919, 5.873, 11.881], [1.952, 1.947, 13.12], [-1.95, 1.909, 13.228], [-1.976, 5.848, 13.336], [-5.935, 5.949, 13.22], [-5.782, 9.786, 13.275], [-1.353, 3.817, 14.524], [-9.646, 7.922, 14.574], [1.57, 3.835, 14.497], [-2.218, 7.903, 14.549], [-6.01, 7.84, 14.7], [-3.357, 2.161, 15.724], [-8.031, 5.89, 15.568], [-2.864, 5.634, 15.896], [-0.011, 1.617, 15.711], [-7.923, 10.269, 16.037], [-5.477, 5.825, 16.99], [-0.367, 4.07, 17.534], [-5.915, 8.741, 17.522], [1.715, 1.919, 17.971], [-3.247, 3.739, 17.962], [-8.472, 7.337, 18.206], [-1.09, 0.742, 18.423], [-2.196, 6.898, 18.527], [0.564, 3.319, 21.163], [-6.039, 9.575, 20.272], [-4.682, 4.503, 20.683], [0.471, 5.888, 20.102], [-10.684, 8.437, 20.426], [-4.877, 7.162, 19.662], [-1.904, 4.368, 20.447], [-8.668, 10.316, 20.472], [-7.177, 5.627, 20.218], [-1.337, 1.366, 22.159], [-7.922, 7.849, 22.016], [-3.051, 6.723, 21.994], [-1.099, 4.491, 23.238], [-6.731, 10.689, 22.77], [-6.098, 5.749, 22.949], [1.714, 2.247, 23.807], [-4.872, 8.765, 23.983], [-3.801, 3.348, 23.319], [-0.116, 0.249, 24.908], [-6.557, 6.84, 25.703], [-1.511, 5.47, 26.046], [-0.768, 2.833, 25.659], [-7.763, 9.307, 25.399], [-6.214, 4.119, 25.443], [1.056, 4.925, 25.078], [-9.354, 7.059, 25.758], [-4.025, 5.851, 24.863]]}, "structure_relaxed_in_r2scan": {"lattice_angstrom": [[3.921, 3.921, 0.0], [-11.762, 7.841, 0.0], [-3.946, 0.512, 44.86]], "species": ["Bi", "Bi", "Bi", "Au", "Au", "Bi", "Bi", "Au", "Au", "Bi", "Au", "Au", "Au", "Au", "Au", "Au", "Au", "Au", "Au", "Si", "Si", "Si", "Si", "Si", "Ge", "Ge", "Ge", "Ge", "Ge", "Si", "Si", "Si", "Si", "Si", "Ge", "Ge", "Ge", "Ge", "Ge", "Si", "Si", "Si", "Si", "Si", "Ge", "Ge", "Ge", "Ge", "Ge", "Si", "Si", "Si", "Si", "Si", "Ge", "Ge", "Ge", "Ge", "Ge", "Si", "Si", "Si", "Si", "Si", "Ge", "Ge", "Ge", "Ge", "Ge", "Si", "Si", "Si", "Si", "Si", "Ge", "Ge", "Ge", "Ge", "Ge", "Si", "Si", "Si", "Si", "Si", "Ge", "Ge", "Ge", "Ge", "Ge", "Si", "Si", "Si", "Si", "Si", "Ge", "Ge", "Ge", "Ge", "Ge", "Si", "Si", "Si", "Si", "Si", "Ge", "Ge", "Ge", "Ge", "Ge", "Si", "Si", "Si", "Si", "Si", "Au", "Au", "Au", "Au", "Au", "Au", "Au", "Au", "Au", "Bi", "Bi", "Bi", "Au", "Au", "Au", "Bi", "Bi", "Bi", "Au", "Au", "Au", "Au", "Au", "Au", "Au", "Au", "Au", "Bi", "Bi", "Bi", "Au", "Au", "Au", "Bi", "Bi", "Bi", "Au", "Au", "Au", "Au", "Au", "Au", "Au", "Au", "Au"], "cartesian_positions_angstrom": [[0.456, 2.979, -17.85], [-5.986, 8.749, -17.257], [-5.693, 4.327, -17.181], [-9.048, 7.997, -17.385], [-3.426, 2.34, -17.175], [-2.392, 5.061, -16.356], [-8.051, 11.396, -16.335], [-3.941, 7.919, -15.326], [-1.399, 2.033, -15.199], [-7.811, 6.82, -15.151], [1.419, 1.853, -15.27], [0.083, 4.562, -14.996], [-4.078, 5.524, -14.08], [-7.835, 9.74, -13.956], [-5.816, 7.813, -13.224], [-2.09, 7.721, -13.162], [2.03, 3.952, -13.173], [-1.935, 3.967, -13.148], [-9.814, 7.673, -13.171], [0.05, 3.918, -11.842], [-3.963, 3.968, -11.858], [-7.804, 7.932, -11.818], [-7.826, 11.73, -11.736], [-3.973, 7.795, -11.727], [-0.012, 5.896, -10.477], [0.026, 1.975, -10.426], [-7.837, 5.915, -10.451], [-3.953, 5.843, -10.364], [-7.841, 9.812, -10.329], [-1.966, 1.98, -9.064], [-1.952, 5.873, -9.038], [-5.855, 9.805, -9.006], [1.949, 1.963, -8.987], [-5.908, 5.88, -8.999], [1.955, 3.947, -7.642], [-1.955, 3.919, -7.644], [-1.97, 7.829, -7.634], [-9.802, 7.842, -7.614], [-5.874, 7.843, -7.622], [-0.009, 0.001, -6.241], [-3.918, 7.834, -6.235], [-7.838, 7.846, -6.236], [0.0, 3.923, -6.245], [-3.919, 3.922, -6.25], [0.0, 1.96, -4.852], [-7.841, 5.881, -4.852], [-7.841, 9.802, -4.852], [0.0, 5.881, -4.852], [-3.921, 5.881, -4.852], [-5.881, 9.802, -3.465], [-1.96, 5.881, -3.465], [-5.881, 5.881, -3.465], [1.96, 1.96, -3.465], [-1.96, 1.96, -3.465], [-9.802, 7.841, -2.079], [-5.881, 3.921, -2.079], [-5.881, 7.841, -2.079], [1.96, 3.921, -2.079], [-1.96, 3.921, -2.079], [-3.921, 7.841, -0.693], [0.0, 3.921, -0.693], [-3.921, 3.921, -0.693], [-7.841, 7.841, -0.693], [0.0, 0.0, -0.693], [-7.841, 5.881, 0.693], [0.0, 5.881, 0.693], [-3.921, 5.881, 0.693], [-7.841, 9.802, 0.693], [0.0, 1.96, 0.693], [-1.96, 5.881, 2.079], [1.96, 1.96, 2.079], [-1.96, 1.96, 2.079], [-5.881, 5.881, 2.079], [-5.881, 9.802, 2.079], [-5.881, 3.921, 3.465], [1.96, 3.921, 3.465], [-1.96, 3.921, 3.465], [-5.881, 7.841, 3.465], [-9.802, 7.841, 3.465], [0.0, 3.921, 4.852], [-7.841, 7.841, 4.852], [0.0, 0.0, 4.852], [-3.921, 3.921, 4.852], [-3.921, 7.841, 4.852], [-0.005, 5.88, 6.244], [-7.838, 9.804, 6.245], [-0.014, 1.961, 6.242], [-3.922, 5.88, 6.244], [-7.837, 5.88, 6.237], [-9.812, 9.807, 7.617], [-1.964, 5.878, 7.636], [-5.883, 5.877, 7.632], [-5.869, 9.792, 7.629], [-1.972, 1.963, 7.643], [1.932, 3.914, 9.024], [-9.789, 7.847, 8.993], [-1.984, 3.925, 9.04], [-1.964, 7.839, 9.024], [-5.869, 7.832, 9.028], [-7.835, 11.735, 10.357], [-0.03, 3.929, 10.432], [-3.91, 7.82, 10.425], [-3.947, 3.937, 10.439], [-7.839, 7.851, 10.398], [-0.028, 1.911, 11.75], [-7.837, 5.885, 11.768], [-0.051, 5.9, 11.843], [-7.798, 9.813, 11.797], [-3.919, 5.884, 11.872], [1.953, 1.972, 13.097], [-1.979, 1.886, 13.178], [-1.995, 5.825, 13.317], [-5.924, 5.954, 13.204], [-5.826, 9.801, 13.216], [-1.324, 3.766, 14.478], [-9.506, 7.925, 14.504], [1.585, 3.844, 14.501], [-2.18, 7.904, 14.528], [-6.034, 7.864, 14.676], [-3.364, 2.193, 15.692], [-7.995, 5.88, 15.612], [-2.873, 5.583, 15.824], [0.023, 1.523, 15.736], [-7.949, 10.163, 16.015], [-5.421, 5.881, 16.987], [-0.313, 4.034, 17.439], [-5.902, 8.744, 17.536], [1.739, 1.912, 17.968], [-3.217, 3.768, 17.928], [-8.454, 7.324, 18.258], [-1.144, 0.78, 18.528], [-2.181, 6.937, 18.533], [0.539, 3.278, 21.039], [-6.02, 9.539, 20.339], [-4.668, 4.511, 20.682], [0.47, 5.923, 20.083], [-10.638, 8.405, 20.409], [-4.84, 7.152, 19.697], [-1.91, 4.419, 20.378], [-8.635, 10.31, 20.475], [-7.172, 5.649, 20.287], [-1.398, 1.355, 22.15], [-7.898, 7.883, 22.054], [-2.943, 6.684, 22.045], [-1.018, 4.502, 23.161], [-6.726, 10.735, 22.804], [-6.045, 5.702, 22.963], [1.645, 2.243, 23.715], [-4.874, 8.752, 23.954], [-3.736, 3.39, 23.39], [-0.127, 0.261, 24.894], [-6.655, 6.881, 25.64], [-1.539, 5.456, 25.922], [-0.831, 2.815, 25.616], [-7.858, 9.338, 25.401], [-6.25, 4.143, 25.469], [1.056, 4.853, 25.144], [-9.427, 7.045, 25.768], [-4.117, 5.922, 25.02]]}}], "run_times": ["structure search with the learned potential PET-MAD, 4 runs (114 to 162 atoms): 472 to 952 s each on 16 vCPUs (AMD EPYC).", "r²SCAN relaxation in our DFT code (162 atoms): 358 s on 16 vCPUs (AMD EPYC).", "r²SCAN single point in our DFT code (162 atoms): 1,086 s on 16 vCPUs (AMD EPYC).", "structure search with the learned potential PET-MAD, 2 runs (119 to 159 atoms): 688 to 906 s each on 16 vCPUs (AMD EPYC).", "r²SCAN relaxation of a contact's cell in our DFT code (119 atoms): 352 s on 16 vCPUs (AMD EPYC).", "r²SCAN single point of a contact's cell in our DFT code (119 atoms): 85 s on 16 vCPUs (AMD EPYC).", "r²SCAN single point of the bulk semiconductor in our DFT code (2 atoms): 9 s on 16 vCPUs (Intel Xeon).", "r²SCAN single points of the bulk references in our DFT code, 4 runs (1 to 6 atoms): 4 to 10 s each on 8 vCPUs (AMD EPYC, Intel Xeon).", "r²SCAN single points of the bulk references in our DFT code, 2 runs (2 atoms): 3 to 4 s each on 16 vCPUs (AMD EPYC).", "r²SCAN relaxation of a contact's cell in our DFT code (159 atoms): 501 s on 32 vCPUs (Intel Xeon).", "r²SCAN single point of a contact's cell in our DFT code (159 atoms): 142 s on 32 vCPUs (Intel Xeon)."]}